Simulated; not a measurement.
{"formula": "Ti3Ni3Rh", "space_group": "P6_3/m", "property": "relaxed structure and formation energy", "method": {"name": "r²SCAN", "program": "dft", "known_error": "On alloys and other crystals with few anions or none in our tests, it missed measured formation enthalpies by 0.05 eV per atom and volumes by 1.5% on average. Its competing phases and elements may have used any of our builds. Put on one zero, their energies agreed within 0.13 meV per atom in nine of ten, but about one magnetic run in fifty ended in another state."}, "notes": ["A learned potential took the relaxation's first steps, and DFT finished it. No distortion of lower symmetry was looked for, except any that an order of spins or orbitals brings, so the crystal may be unstable against one.", "The hull is built from a list of measured and predicted phases of these elements, in the same method. Most of those were relaxed by a learned potential and then loosely by DFT, which in a few left the potential's cell as it was.", "In our tests the cohesive energies of 22 transition metals missed by 0.4 eV per atom on average, and a compound carries its elements' errors in proportion.", "The states at the Fermi level are averaged over about 0.1 eV.", "The formation energy is relative to ω-Ti (lower in r²SCAN than its usual form), ferromagnetic fcc Ni and fcc Rh.", "Our list of phases has no other structure of this formula, so none was compared."], "structure": {"cell": {"a": 7.08, "c": 4.285}, "sites": [["Ti", "6h", 0.4329, 0.0921, 0.25], ["Ni", "6h", 0.0445, 0.8224, 0.25], ["Rh", "2c", "1/3", "2/3", 0.25]], "relaxed_in": "r²SCAN", "before_relaxation": {"source": "a calculated one from the Alexandria database", "space_group": "P6_3/m", "cell": {"a": 7.133, "c": 4.327}, "sites": [["Ti", "6h", 0.4341, 0.0914, 0.25], ["Ni", "6h", 0.0442, 0.821, 0.25], ["Rh", "2c", "1/3", "2/3", 0.25]]}}, "values": {"formation_energy_eV_per_atom": -0.462, "energy_above_hull_meV_per_atom": 90, "cohesive_energy_eV_per_atom": 5.24, "band_gap_eV": 0.0, "states_at_fermi_level_per_eV_per_atom": 0.76, "unenhanced_sommerfeld_coefficient_mJ_per_K2_per_mol_of_atoms": 1.78, "density_g_per_cm3": 7.55, "volume_Å3_per_atom": 13.28, "magnetic_order": "none", "dimensions_of_bonding": 3, "is_polar": false, "nearest_neighbours_Å": {"Ti–Ni": 2.4, "Ti–Rh": 2.72}, "neighbours": {"Ti": "5 Ni (4 at 2.40 to 2.54 and 1 at 3.04 Å), 3 Rh (2 at 2.72 and 1 at 2.73 Å) and 4 Ti (2 at 2.90 and 2 at 2.91 Å) [anticuboctahedron]", "Ni": "5 Ti (4 at 2.40 to 2.54 and 1 at 3.04 Å), 6 Ni (2 at 2.50 and 4 at 2.58 Å) and 1 Rh at 2.77 Å [anticuboctahedron]", "Rh": "9 Ti (6 at 2.72 and 3 at 2.73 Å) and 3 Ni at 2.77 Å [anticuboctahedron]"}, "lowest_mixture_of_other_formulas": [{"formula": "TiNi3", "space_group": "P6_3/mmc", "share_of_atoms": 0.571, "formation_energy_eV_per_atom": -0.465, "structure_is_from": "the Materials Project"}, {"formula": "Ti2Rh", "space_group": "I4/mmm", "share_of_atoms": 0.429, "formation_energy_eV_per_atom": -0.667, "structure_is_from": "the Materials Project"}], "energy_above_that_mixture_meV_per_atom": 90}, "notes_on_the_results": {"notes": ["No lower state came from starting with parallel or opposed spins."]}, "run_times": {"relaxation_and_ground_state": ["The learned potential PET-OMat, first guess at the structure, which DFT may not use (14 atoms): 16 s on 4 vCPUs (Intel Xeon).", "r²SCAN single point, 12 runs (14 atoms): from 19 s (288 k-points, light settings) to 79 s (200 k-points, spin-polarised, light settings) on 4 vCPUs (Intel Xeon), summing to 7.7 min.", "r²SCAN single point, 6 runs: from 9 s (14 atoms, 588 k-points) to 55 s (28 atoms, 144 k-points, spin-polarised, light settings) on 16 vCPUs (Intel Xeon), summing to 2.9 min.", "r²SCAN relaxation (14 atoms, 243 k-points, 6 steps): 14 s on 16 vCPUs (Intel Xeon).", "r²SCAN single point with band energies (14 atoms, 324 k-points, bands at 168 k-points): 14 s on 16 vCPUs (Intel Xeon).", "Together these used 86 vCPU-minutes."]}}